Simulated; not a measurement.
{"formula": "Lu3Ni2Ge3", "space_group": "Cmcm", "property": "orbital make-up of the electronic states", "method": {"name": "r²SCAN, with Löwdin's projections of the states", "program": "our DFT code", "known_error": "In our tests on 61 crystals, our DFT code and VASP agreed within 0.05 eV on a centre and 1 point on a share nine times in ten, but another choice of orbitals often changes a share by 10 to 60% of itself, and typically moves a centre by 0.1 eV, or by 0.3 for an early metal's d and 0.7 for a metal's p."}, "notes": ["Our DFT code projects the states on free atoms' orbitals, made orthogonal by Löwdin's method, and our own script averages over energy, so counts and shares are approximate.", "A shell's centre is the mean energy of the middle 80% of its filled states, over all its element's atoms, and its marks are the means around their 10% and 90% points. Its count includes its share of the bonds, so a formally empty shell has one too.", "Energies are from the Fermi level, and states are counted down to −12 eV, or −17 for Lu 5d, Ge 4s and Ge 4p. A shell may have gaps between its marks, so its centre is a mean and needn't be a level. Weight in a distant band can pull a mark far out, and the centre too.", "Densities of states are of both spins, and are converged to about 5%, except beside narrow peaks and in dips. Those at the Fermi level are averaged over about 0.1 eV, so beside a steep edge they take in its tail.", "The rest of the states lies in shells that aren't named, such as most elements' outer s, or in no orbital, as between the atoms. Most metals' empty p shells aren't projected on, so their neighbours' counts and shares take in part of that weight.", "The d shell of Lu is wide enough to take in part of the neighbours' states, so its weight in the filled states and at the Fermi level can be too high.", "r²SCAN puts Lu's filled 4f levels too high, so their centre is too shallow.", "These states are calculated without spin–orbit coupling, which would split Lu 4f."], "structure": {"cell": {"a": 4.121, "b": 10.039, "c": 13.744}, "sites": [["Lu", "4c", 0, 0.1355, 0.25], ["Lu", "8f", 0, 0.4126, 0.1091], ["Ni", "8f", 0, 0.2984, 0.6003], ["Ge", "4c", 0, 0.8388, 0.25], ["Ge", "8f", 0, 0.1223, 0.0385]], "relaxed_in": "r²SCAN", "starting_structure": "a calculated one from the Materials Project"}, "values": {"filled_shells": {"Lu 5d": {"electrons_per_atom": 2.2, "centre_eV": -2.98, "lower_mark_eV": -8.4, "upper_mark_eV": -0.6}, "Lu 4f": {"electrons_per_atom": 14.0, "centre_eV": -4.95, "lower_mark_eV": -5.0, "upper_mark_eV": -4.9}, "Ni 3d": {"electrons_per_atom": 8.8, "centre_eV": -2.15, "lower_mark_eV": -3.4, "upper_mark_eV": -1.1}, "Ge 4s": {"electrons_per_atom": 1.3, "centre_eV": -9.15, "lower_mark_eV": -10.8, "upper_mark_eV": -5.2}, "Ge 4p": {"electrons_per_atom": 3.1, "centre_eV": -3.18, "lower_mark_eV": -5.7, "upper_mark_eV": -0.9}}, "states_at_the_fermi_level_per_eV_per_atom": 0.29, "mean_states_per_eV_per_atom_in_ranges_from_the_fermi_level": {"−1.5 to 0 eV": 0.61, "−0.3 to 0 eV": 0.33, "0 to 0.3 eV": 0.29, "0 to 1.5 eV": 0.44}, "shares_at_the_fermi_level_percent": {"Lu 5d": 43, "Ni 3d": 27, "Ge 4p": 22, "Ge 4s": 2, "the rest": 6}, "states_at_the_fermi_level_per_eV_per_atom_of_its_element": {"Lu 5d": 0.33, "Lu 4f": 0.002, "Ni 3d": 0.31, "Ge 4s": 0.013, "Ge 4p": 0.17}}, "ground_state": {"method": "r²SCAN", "program": "our DFT code", "energy_above_hull_meV_per_atom": 0, "magnetic_order": "none"}, "notes_on_the_results": {"notes": ["Within 1.5 eV of the Fermi level the density of states, per eV and atom and averaged over about 0.1 eV, is highest (1.16) at the lower end of that range. Within 1.5 eV of the Fermi level it is lowest (0.17) at +1.30 eV."]}, "run_times": {"this_property": ["Our DFT code, r²SCAN single point with density of states (16 atoms, 243 k-points, 1,445-point k-mesh for the density of states): 2.0 min on 16 vCPUs (AMD EPYC)."]}}